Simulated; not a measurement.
{"formula": "SnGeSb2", "space_group": "R-3m", "property": "electric field gradients and quadrupole couplings", "method": {"name": "r²SCAN+rVV10", "program": "dft", "known_error": "In our tests on 74 crystals, 83 quadrupole couplings of various elements lay typically 10% from the measured ones, and within 25% four times in five, though small ones can be far off."}, "notes": ["The gradients are for atoms at rest. Vzz is the tensor's principal value of largest size. A coupling is the size of eQVzz/h, for the isotope's tabulated quadrupole moment Q (Stone, IAEA, INDC(NDS)-0833, 2021).", "Spin–orbit coupling is left out, which can move the gradients at and beside Sn and Sb. In our tests it moved some heavy elements' by next to nothing, and Bi's in Bi₂Se₃ by over half."], "caution": "Some of these results are doubtful; see the notes after them.", "values": {"sites": {"Sn": {"Vzz_1e21_V_per_m2": -1.11, "asymmetry": 0.0}, "Ge": {"Vzz_1e21_V_per_m2": 0.19, "asymmetry": 0.0, "isotope": "73Ge", "quadrupole_coupling_size_MHz": 0.913, "highest_NQR_line_MHz": 0.152}, "Sb": {"Vzz_1e21_V_per_m2": 0.47, "asymmetry": 0.0, "Vzz_axis": "along c", "isotope": "121Sb", "quadrupole_coupling_size_MHz": 6.15, "highest_NQR_line_MHz": 1.85}}}, "structure": {"cell": {"a": 4.185, "c": 20.606}, "sites": [["Sn", "3a", 0, 0, 0], ["Ge", "3b", 0, 0, 0.5], ["Sb", "6c", 0, 0, 0.2444]], "relaxed_in": "r²SCAN+rVV10", "starting_structure": "a calculated one from the Alexandria database"}, "ground_state": {"method": "r²SCAN+rVV10", "program": "dft", "energy_above_hull_meV_per_atom": 107, "magnetic_order": "none"}, "notes_on_the_results": {"notes": ["At Sb, a coarser mesh of k-points changes the gradient by 14%.", "By Löwdin's projections, Sb's p orbital along the axis of Vzz holds 1.07 electrons, and the two across it 1.07 each on average. These counts move charge from anions to cations, so they compare only between sites with like neighbours, and to about 0.03 electron. In our tests an imbalance of under 0.2 electron followed the gradient poorly.", "At Sn and Ge, a coarser mesh of k-points may change the gradient by up to a quarter, or by 0.04 × 10²¹ V/m² where it is small."]}, "run_times": {"this_property": ["r²SCAN+rVV10 single point with electric field gradients, 2 runs (4 atoms): 6 s (4,000 k-points) and 10 s (10,976 k-points) on 16 vCPUs (AMD EPYC).", "r²SCAN+rVV10 single point (4 atoms, 2,048 k-points): 34 s on 4 vCPUs (Intel Xeon).", "Together these used 6.5 vCPU-minutes."]}}